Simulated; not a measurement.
{"series": "insertion in a surface bond, as the reaction changes (crystal: 4H-SiC; face: (000-1) with bilayer steps; cover of the other sites: H; at a surface Si atom at a step's edge)", "what_changes": "the reaction", "about": "These values are gathered from the members' own records, and the series may have further members that aren't given here. A pair of members is compared in the methods that have both. The methods disagree on it if two put it in opposite orders, each by more than any stated margin, and it's otherwise too close to tell if one is within that margin. Signs are counted likewise. A percentage is null where the mean size is within the margin. Agreement between methods doesn't show that they're right.", "quantities": [{"quantity": "the barrier from the lowest earlier minimum on the surface to the saddle, in eV", "methods_and_checks": ["Plane-wave PAW DFT on slabs in the DFT code, with no zero-point terms. A learned potential proposed the structures, r²SCAN+rVV10 converged them, and any other method is a single point on those. This sort of step hasn't been checked against measurements. Where 17 of our saddles' energies from the gas were set against experiments, mostly for small molecules on silicon and metals, r²SCAN+rVV10 was off by 0.38 eV on average (70% of their mean size), and too low in 16. On the same structures the error was 0.30 eV (55%) in rev-vdW-DF2, 0.28 eV (51%) in RPBE. RPBE has no dispersion term, so can put a state that dispersion binds, as it does a large adsorbed molecule, far too high. The methods' agreement is therefore also counted without it. A value “on a cluster” is a hybrid's on the slab, corrected to the named method on a cluster that is cut from it, and so isn't independent of that hybrid's."], "members": [{"member": "AlCH₃(g) + H* → AlH(CH₃)*", "r²SCAN+rVV10": 1.15, "CCSD(T) on a cluster": 1.44, "HSE06-D3(BJ)": 1.27, "rev-vdW-DF2": 1.19, "RPBE": 1.28, "ωB97M-V": 1.51}, {"member": "SiCl₂(g) + H* → SiHCl₂*", "r²SCAN+rVV10": 0.91, "CCSD(T) on a cluster": 1.01, "HSE06-D3(BJ)": 0.95, "rev-vdW-DF2": 1.01, "RPBE": 1.07, "ωB97M-V": 1.07}, {"member": "SiHCl(g) + H* → SiH₂Cl*", "r²SCAN+rVV10": 0.4, "CCSD(T) on a cluster": 0.55, "HSE06-D3(BJ)": 0.45, "rev-vdW-DF2": 0.48, "RPBE": 0.52, "ωB97M-V": 0.59}, {"member": "SiH₂(g) + H* → SiH₃*", "note": "Its own record lists a doubt.", "r²SCAN+rVV10": 0.18, "CCSD(T) on a cluster": 0.3, "HSE06-D3(BJ)": 0.23, "rev-vdW-DF2": 0.23, "RPBE": 0.24, "ωB97M-V": 0.33}], "agreement": {"margin": 0.03, "all methods but CCSD(T) on a cluster and RPBE": {"on_each_member's_sign": {"agree": 4, "disagree": 0}, "on_each_pair's_order": {"agree": 6, "disagree": 0}}, "all methods": {"on_each_member's_sign": {"agree": 4, "disagree": 0}, "on_each_pair's_order": {"agree": 6, "disagree": 0}}, "HSE06-D3(BJ) against r²SCAN+rVV10": {"on_each_member's_sign": {"agree": 4, "disagree": 0}, "on_each_pair's_order": {"agree": 6, "disagree": 0}, "mean_difference": 0.065, "mean_absolute_difference_as_percent_of_the_mean_size": 9.8, "mean_absolute_difference_in_changes_between_members_as_percent_of_their_mean_size": 7.0}, "rev-vdW-DF2 against r²SCAN+rVV10": {"on_each_member's_sign": {"agree": 4, "disagree": 0}, "on_each_pair's_order": {"agree": 6, "disagree": 0}, "mean_difference": 0.0675, "mean_absolute_difference_as_percent_of_the_mean_size": 10.2, "mean_absolute_difference_in_changes_between_members_as_percent_of_their_mean_size": 6.1}, "ωB97M-V against r²SCAN+rVV10": {"on_each_member's_sign": {"agree": 4, "disagree": 0}, "on_each_pair's_order": {"agree": 6, "disagree": 0}, "mean_difference": 0.215, "mean_absolute_difference_as_percent_of_the_mean_size": 32.6, "mean_absolute_difference_in_changes_between_members_as_percent_of_their_mean_size": 19.3}, "CCSD(T) on a cluster against r²SCAN+rVV10": {"on_each_member's_sign": {"agree": 4, "disagree": 0}, "on_each_pair's_order": {"agree": 6, "disagree": 0}, "mean_difference": 0.165, "mean_absolute_difference_as_percent_of_the_mean_size": 25.0, "mean_absolute_difference_in_changes_between_members_as_percent_of_their_mean_size": 17.5}, "RPBE against r²SCAN+rVV10": {"on_each_member's_sign": {"agree": 4, "disagree": 0}, "on_each_pair's_order": {"agree": 6, "disagree": 0}, "mean_difference": 0.118, "mean_absolute_difference_as_percent_of_the_mean_size": 17.8, "mean_absolute_difference_in_changes_between_members_as_percent_of_their_mean_size": 9.1}}}, {"quantity": "the largest rise on the whole way from the reactants to the products, any desorption included, in eV", "methods_and_checks": ["Plane-wave PAW DFT on slabs in the DFT code, with no zero-point terms. A learned potential proposed the structures, r²SCAN+rVV10 converged them, and any other method is a single point on those. This sort of step hasn't been checked against measurements. Where 17 of our saddles' energies from the gas were set against experiments, mostly for small molecules on silicon and metals, r²SCAN+rVV10 was off by 0.38 eV on average (70% of their mean size), and too low in 16. On the same structures the error was 0.30 eV (55%) in rev-vdW-DF2, 0.28 eV (51%) in RPBE. RPBE has no dispersion term, so can put a state that dispersion binds, as it does a large adsorbed molecule, far too high. The methods' agreement is therefore also counted without it. A value “on a cluster” is a hybrid's on the slab, corrected to the named method on a cluster that is cut from it, and so isn't independent of that hybrid's."], "members": [{"member": "AlCH₃(g) + H* → AlH(CH₃)*", "r²SCAN+rVV10": 1.15, "CCSD(T) on a cluster": 1.44, "HSE06-D3(BJ)": 1.27, "rev-vdW-DF2": 1.19, "RPBE": 1.28, "ωB97M-V": 1.51}, {"member": "SiCl₂(g) + H* → SiHCl₂*", "r²SCAN+rVV10": 0.91, "CCSD(T) on a cluster": 1.01, "HSE06-D3(BJ)": 0.95, "rev-vdW-DF2": 1.01, "RPBE": 1.07, "ωB97M-V": 1.07}, {"member": "SiHCl(g) + H* → SiH₂Cl*", "r²SCAN+rVV10": 0.4, "CCSD(T) on a cluster": 0.55, "HSE06-D3(BJ)": 0.45, "rev-vdW-DF2": 0.48, "RPBE": 0.52, "ωB97M-V": 0.59}, {"member": "SiH₂(g) + H* → SiH₃*", "note": "Its own record lists a doubt.", "r²SCAN+rVV10": 0.18, "CCSD(T) on a cluster": 0.3, "HSE06-D3(BJ)": 0.23, "rev-vdW-DF2": 0.23, "RPBE": 0.24, "ωB97M-V": 0.33}], "agreement": {"margin": 0.03, "all methods but CCSD(T) on a cluster and RPBE": {"on_each_member's_sign": {"agree": 4, "disagree": 0}, "on_each_pair's_order": {"agree": 6, "disagree": 0}}, "all methods": {"on_each_member's_sign": {"agree": 4, "disagree": 0}, "on_each_pair's_order": {"agree": 6, "disagree": 0}}, "HSE06-D3(BJ) against r²SCAN+rVV10": {"on_each_member's_sign": {"agree": 4, "disagree": 0}, "on_each_pair's_order": {"agree": 6, "disagree": 0}, "mean_difference": 0.065, "mean_absolute_difference_as_percent_of_the_mean_size": 9.8, "mean_absolute_difference_in_changes_between_members_as_percent_of_their_mean_size": 7.0}, "rev-vdW-DF2 against r²SCAN+rVV10": {"on_each_member's_sign": {"agree": 4, "disagree": 0}, "on_each_pair's_order": {"agree": 6, "disagree": 0}, "mean_difference": 0.0675, "mean_absolute_difference_as_percent_of_the_mean_size": 10.2, "mean_absolute_difference_in_changes_between_members_as_percent_of_their_mean_size": 6.1}, "ωB97M-V against r²SCAN+rVV10": {"on_each_member's_sign": {"agree": 4, "disagree": 0}, "on_each_pair's_order": {"agree": 6, "disagree": 0}, "mean_difference": 0.215, "mean_absolute_difference_as_percent_of_the_mean_size": 32.6, "mean_absolute_difference_in_changes_between_members_as_percent_of_their_mean_size": 19.3}, "CCSD(T) on a cluster against r²SCAN+rVV10": {"on_each_member's_sign": {"agree": 4, "disagree": 0}, "on_each_pair's_order": {"agree": 6, "disagree": 0}, "mean_difference": 0.165, "mean_absolute_difference_as_percent_of_the_mean_size": 25.0, "mean_absolute_difference_in_changes_between_members_as_percent_of_their_mean_size": 17.5}, "RPBE against r²SCAN+rVV10": {"on_each_member's_sign": {"agree": 4, "disagree": 0}, "on_each_pair's_order": {"agree": 6, "disagree": 0}, "mean_difference": 0.118, "mean_absolute_difference_as_percent_of_the_mean_size": 17.8, "mean_absolute_difference_in_changes_between_members_as_percent_of_their_mean_size": 9.1}}}, {"quantity": "the saddle's energy from the gas, in eV", "methods_and_checks": ["Plane-wave PAW DFT on slabs in the DFT code, with no zero-point terms. A learned potential proposed the structures, r²SCAN+rVV10 converged them, and any other method is a single point on those. This sort of step hasn't been checked against measurements. Where 17 of our saddles' energies from the gas were set against experiments, mostly for small molecules on silicon and metals, r²SCAN+rVV10 was off by 0.38 eV on average (70% of their mean size), and too low in 16. On the same structures the error was 0.30 eV (55%) in rev-vdW-DF2, 0.28 eV (51%) in RPBE. RPBE has no dispersion term, so can put a state that dispersion binds, as it does a large adsorbed molecule, far too high. The methods' agreement is therefore also counted without it. A value “on a cluster” is a hybrid's on the slab, corrected to the named method on a cluster that is cut from it, and so isn't independent of that hybrid's."], "members": [{"member": "AlCH₃(g) + H* → AlH(CH₃)*", "r²SCAN+rVV10": 0.66, "CCSD(T) on a cluster": 1.02, "HSE06-D3(BJ)": 0.61, "rev-vdW-DF2": 0.76, "RPBE": 1.31, "ωB97M-V": 1.06}, {"member": "SiCl₂(g) + H* → SiHCl₂*", "r²SCAN+rVV10": 0.15, "CCSD(T) on a cluster": 0.4, "HSE06-D3(BJ)": 0.0, "rev-vdW-DF2": 0.31, "RPBE": 1.0, "ωB97M-V": 0.42}, {"member": "SiHCl(g) + H* → SiH₂Cl*", "r²SCAN+rVV10": -0.53, "CCSD(T) on a cluster": -0.2, "HSE06-D3(BJ)": -0.63, "rev-vdW-DF2": -0.35, "RPBE": 0.23, "ωB97M-V": -0.2}, {"member": "SiH₂(g) + H* → SiH₃*", "note": "Its own record lists a doubt.", "r²SCAN+rVV10": -0.99, "CCSD(T) on a cluster": -0.63, "HSE06-D3(BJ)": -1.05, "rev-vdW-DF2": -0.84, "RPBE": -0.4, "ωB97M-V": -0.65}], "agreement": {"margin": 0.03, "all methods but CCSD(T) on a cluster and RPBE": {"on_each_member's_sign": {"agree": 3, "disagree": 0, "too_close_to_tell": 1}, "on_each_pair's_order": {"agree": 6, "disagree": 0}}, "all methods": {"on_each_member's_sign": {"agree": 2, "disagree": 1, "too_close_to_tell": 1}, "on_each_pair's_order": {"agree": 6, "disagree": 0}}, "HSE06-D3(BJ) against r²SCAN+rVV10": {"on_each_member's_sign": {"agree": 3, "disagree": 0, "too_close_to_tell": 1}, "on_each_pair's_order": {"agree": 6, "disagree": 0}, "mean_difference": -0.09, "mean_absolute_difference_as_percent_of_the_mean_size": 15.5, "mean_absolute_difference_in_changes_between_members_as_percent_of_their_mean_size": 6.0}, "rev-vdW-DF2 against r²SCAN+rVV10": {"on_each_member's_sign": {"agree": 4, "disagree": 0}, "on_each_pair's_order": {"agree": 6, "disagree": 0}, "mean_difference": 0.148, "mean_absolute_difference_as_percent_of_the_mean_size": 25.3, "mean_absolute_difference_in_changes_between_members_as_percent_of_their_mean_size": 4.4}, "ωB97M-V against r²SCAN+rVV10": {"on_each_member's_sign": {"agree": 4, "disagree": 0}, "on_each_pair's_order": {"agree": 6, "disagree": 0}, "mean_difference": 0.335, "mean_absolute_difference_as_percent_of_the_mean_size": 57.5, "mean_absolute_difference_in_changes_between_members_as_percent_of_their_mean_size": 7.1}, "CCSD(T) on a cluster against r²SCAN+rVV10": {"on_each_member's_sign": {"agree": 4, "disagree": 0}, "on_each_pair's_order": {"agree": 6, "disagree": 0}, "mean_difference": 0.325, "mean_absolute_difference_as_percent_of_the_mean_size": 55.8, "mean_absolute_difference_in_changes_between_members_as_percent_of_their_mean_size": 6.4}, "RPBE against r²SCAN+rVV10": {"on_each_member's_sign": {"agree": 3, "disagree": 1}, "on_each_pair's_order": {"agree": 6, "disagree": 0}, "mean_difference": 0.713, "mean_absolute_difference_as_percent_of_the_mean_size": 122.3, "mean_absolute_difference_in_changes_between_members_as_percent_of_their_mean_size": 15.8}}}, {"quantity": "the adsorption energy, in eV", "methods_and_checks": ["Plane-wave PAW DFT on slabs in the DFT code, with no zero-point terms. A learned potential proposed the structures, r²SCAN+rVV10 converged them, and any other method is a single point on those. This sort of step hasn't been checked against measurements. Where 17 of our saddles' energies from the gas were set against experiments, mostly for small molecules on silicon and metals, r²SCAN+rVV10 was off by 0.38 eV on average (70% of their mean size), and too low in 16. On the same structures the error was 0.30 eV (55%) in rev-vdW-DF2, 0.28 eV (51%) in RPBE. RPBE has no dispersion term, so can put a state that dispersion binds, as it does a large adsorbed molecule, far too high. The methods' agreement is therefore also counted without it. A value “on a cluster” is a hybrid's on the slab, corrected to the named method on a cluster that is cut from it, and so isn't independent of that hybrid's."], "members": [{"member": "AlCH₃(g) + H* → AlH(CH₃)*", "r²SCAN+rVV10": -0.49, "CCSD(T) on a cluster": -0.42, "HSE06-D3(BJ)": -0.66, "rev-vdW-DF2": -0.43, "RPBE": 0.03, "ωB97M-V": -0.44}, {"member": "SiCl₂(g) + H* → SiHCl₂*", "r²SCAN+rVV10": -0.76, "CCSD(T) on a cluster": -0.61, "HSE06-D3(BJ)": -0.96, "rev-vdW-DF2": -0.7, "RPBE": -0.07, "ωB97M-V": -0.65}, {"member": "SiHCl(g) + H* → SiH₂Cl*", "r²SCAN+rVV10": -0.93, "CCSD(T) on a cluster": -0.75, "HSE06-D3(BJ)": -1.08, "rev-vdW-DF2": -0.83, "RPBE": -0.29, "ωB97M-V": -0.79}, {"member": "SiH₂(g) + H* → SiH₃*", "note": "Its own record lists a doubt.", "r²SCAN+rVV10": -1.17, "CCSD(T) on a cluster": -0.92, "HSE06-D3(BJ)": -1.28, "rev-vdW-DF2": -1.07, "RPBE": -0.64, "ωB97M-V": -0.97}], "agreement": {"margin": 0.03, "all methods but CCSD(T) on a cluster and RPBE": {"on_each_member's_sign": {"agree": 4, "disagree": 0}, "on_each_pair's_order": {"agree": 6, "disagree": 0}}, "all methods": {"on_each_member's_sign": {"agree": 3, "disagree": 0, "too_close_to_tell": 1}, "on_each_pair's_order": {"agree": 6, "disagree": 0}}, "HSE06-D3(BJ) against r²SCAN+rVV10": {"on_each_member's_sign": {"agree": 4, "disagree": 0}, "on_each_pair's_order": {"agree": 6, "disagree": 0}, "mean_difference": -0.158, "mean_absolute_difference_as_percent_of_the_mean_size": 18.8, "mean_absolute_difference_in_changes_between_members_as_percent_of_their_mean_size": 13.1}, "rev-vdW-DF2 against r²SCAN+rVV10": {"on_each_member's_sign": {"agree": 4, "disagree": 0}, "on_each_pair's_order": {"agree": 6, "disagree": 0}, "mean_difference": 0.08, "mean_absolute_difference_as_percent_of_the_mean_size": 9.6, "mean_absolute_difference_in_changes_between_members_as_percent_of_their_mean_size": 7.2}, "ωB97M-V against r²SCAN+rVV10": {"on_each_member's_sign": {"agree": 4, "disagree": 0}, "on_each_pair's_order": {"agree": 6, "disagree": 0}, "mean_difference": 0.125, "mean_absolute_difference_as_percent_of_the_mean_size": 14.9, "mean_absolute_difference_in_changes_between_members_as_percent_of_their_mean_size": 21.7}, "CCSD(T) on a cluster against r²SCAN+rVV10": {"on_each_member's_sign": {"agree": 4, "disagree": 0}, "on_each_pair's_order": {"agree": 6, "disagree": 0}, "mean_difference": 0.162, "mean_absolute_difference_as_percent_of_the_mean_size": 19.4, "mean_absolute_difference_in_changes_between_members_as_percent_of_their_mean_size": 25.8}, "RPBE against r²SCAN+rVV10": {"on_each_member's_sign": {"agree": 3, "disagree": 0, "too_close_to_tell": 1}, "on_each_pair's_order": {"agree": 6, "disagree": 0}, "mean_difference": 0.595, "mean_absolute_difference_as_percent_of_the_mean_size": 71.0, "mean_absolute_difference_in_changes_between_members_as_percent_of_their_mean_size": 28.1}}}, {"quantity": "the reaction energy, in eV", "methods_and_checks": ["Plane-wave PAW DFT on slabs in the DFT code, with no zero-point terms. A learned potential proposed the structures, r²SCAN+rVV10 converged them, and any other method is a single point on those. This sort of step hasn't been checked against measurements. Where 17 of our saddles' energies from the gas were set against experiments, mostly for small molecules on silicon and metals, r²SCAN+rVV10 was off by 0.38 eV on average (70% of their mean size), and too low in 16. On the same structures the error was 0.30 eV (55%) in rev-vdW-DF2, 0.28 eV (51%) in RPBE. RPBE has no dispersion term, so can put a state that dispersion binds, as it does a large adsorbed molecule, far too high. The methods' agreement is therefore also counted without it. A value “on a cluster” is a hybrid's on the slab, corrected to the named method on a cluster that is cut from it, and so isn't independent of that hybrid's."], "members": [{"member": "AlCH₃(g) + H* → AlH(CH₃)*", "r²SCAN+rVV10": -1.29, "CCSD(T) on a cluster": -1.12, "HSE06-D3(BJ)": -1.38, "rev-vdW-DF2": -1.08, "RPBE": -0.56, "ωB97M-V": -1.04}, {"member": "SiCl₂(g) + H* → SiHCl₂*", "r²SCAN+rVV10": -1.71, "CCSD(T) on a cluster": -1.61, "HSE06-D3(BJ)": -1.9, "rev-vdW-DF2": -1.43, "RPBE": -0.78, "ωB97M-V": -1.5}, {"member": "SiHCl(g) + H* → SiH₂Cl*", "r²SCAN+rVV10": -2.18, "CCSD(T) on a cluster": -2.0, "HSE06-D3(BJ)": -2.31, "rev-vdW-DF2": -1.92, "RPBE": -1.38, "ωB97M-V": -1.92}, {"member": "SiH₂(g) + H* → SiH₃*", "note": "Its own record lists a doubt.", "r²SCAN+rVV10": -2.6, "CCSD(T) on a cluster": -2.38, "HSE06-D3(BJ)": -2.69, "rev-vdW-DF2": -2.38, "RPBE": -1.96, "ωB97M-V": -2.33}], "agreement": {"margin": 0.03, "all methods but CCSD(T) on a cluster and RPBE": {"on_each_member's_sign": {"agree": 4, "disagree": 0}, "on_each_pair's_order": {"agree": 6, "disagree": 0}}, "all methods": {"on_each_member's_sign": {"agree": 4, "disagree": 0}, "on_each_pair's_order": {"agree": 6, "disagree": 0}}, "HSE06-D3(BJ) against r²SCAN+rVV10": {"on_each_member's_sign": {"agree": 4, "disagree": 0}, "on_each_pair's_order": {"agree": 6, "disagree": 0}, "mean_difference": -0.125, "mean_absolute_difference_as_percent_of_the_mean_size": 6.4, "mean_absolute_difference_in_changes_between_members_as_percent_of_their_mean_size": 7.7}, "rev-vdW-DF2 against r²SCAN+rVV10": {"on_each_member's_sign": {"agree": 4, "disagree": 0}, "on_each_pair's_order": {"agree": 6, "disagree": 0}, "mean_difference": 0.243, "mean_absolute_difference_as_percent_of_the_mean_size": 12.5, "mean_absolute_difference_in_changes_between_members_as_percent_of_their_mean_size": 5.7}, "ωB97M-V against r²SCAN+rVV10": {"on_each_member's_sign": {"agree": 4, "disagree": 0}, "on_each_pair's_order": {"agree": 6, "disagree": 0}, "mean_difference": 0.248, "mean_absolute_difference_as_percent_of_the_mean_size": 12.7, "mean_absolute_difference_in_changes_between_members_as_percent_of_their_mean_size": 4.3}, "CCSD(T) on a cluster against r²SCAN+rVV10": {"on_each_member's_sign": {"agree": 4, "disagree": 0}, "on_each_pair's_order": {"agree": 6, "disagree": 0}, "mean_difference": 0.168, "mean_absolute_difference_as_percent_of_the_mean_size": 8.6, "mean_absolute_difference_in_changes_between_members_as_percent_of_their_mean_size": 8.4}, "RPBE against r²SCAN+rVV10": {"on_each_member's_sign": {"agree": 4, "disagree": 0}, "on_each_pair's_order": {"agree": 6, "disagree": 0}, "mean_difference": 0.775, "mean_absolute_difference_as_percent_of_the_mean_size": 39.8, "mean_absolute_difference_in_changes_between_members_as_percent_of_their_mean_size": 21.4}}}]}